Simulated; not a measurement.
{"formula": "Sn2Ge2O7", "space_group": "P-1", "property": "Mössbauer parameters", "of": {"nucleus": "119Sn"}, "method": {"name": "r²SCAN", "program": "dft", "known_error": "In our tests its isomer shifts missed 27 measured ones by 0.12 mm/s on average, and its splittings were typically a quarter off, and too large for tin(II)."}, "notes": ["The parameters are for atoms at rest. Velocities are for the γ ray of 23.87 keV. The splitting has the sign of eQVzz, for the excited level's tabulated quadrupole moment Q of −132 mb (Stone, IAEA, INDC(NDS)-0833, 2021). A site's number counts its element's sites in the structure's order.", "The isomer shift is against CaSnO₃ or SnO₂, from the density at the nucleus by a straight line that is fitted to the measured shifts of 27 sites. How well it ranks similar crystals hasn't been tested.", "Spin–orbit coupling is left out, which can move the gradients at and beside Sn. In our tests it moved some heavy elements' by next to nothing, and Bi's in Bi₂Se₃ by over half.", "Where the asymmetry is near 1, the signs and Vzz's axis say little.", "The remaining notes are on the crystal's structure and ground state.", "The gap in r²SCAN is typically 20 to 30% too narrow, by our tests."], "values": {"sites": {"Sn1": {"isomer_shift_mm_per_s": 0.02, "quadrupole_splitting_mm_per_s": -0.61, "Vzz_1e21_V_per_m2": 6.54, "asymmetry": 0.9, "Vzz_axis": "at 88° to its shortest bond (to O)"}, "Sn2": {"isomer_shift_mm_per_s": 3.92, "quadrupole_splitting_mm_per_s": 1.08, "Vzz_1e21_V_per_m2": -13.0, "asymmetry": 0.1, "Vzz_axis": "at 52° to its shortest bond (to O)"}, "Sn3": {"isomer_shift_mm_per_s": 0.03, "quadrupole_splitting_mm_per_s": 0.94, "Vzz_1e21_V_per_m2": -10.8, "asymmetry": 0.56, "Vzz_axis": "towards a neighbouring O"}, "Sn4": {"isomer_shift_mm_per_s": 3.68, "quadrupole_splitting_mm_per_s": 0.84, "Vzz_1e21_V_per_m2": -8.97, "asymmetry": 0.9, "Vzz_axis": "at 42° to its shortest bond (to O)"}}, "mean_isomer_shift_mm_per_s": 1.91}, "structure": {"cell": {"a": 6.834, "b": 6.854, "c": 13.157, "alpha": 80.64, "beta": 83.79, "gamma": 81.94}, "sites": [["Sn", "2i", 0.0761, 0.1871, 0.1388], ["Sn", "2i", 0.1417, 0.4125, 0.347], ["Sn", "2i", 0.3407, 0.259, 0.642], ["Sn", "2i", 0.4325, 0.7446, 0.1304], ["Ge", "2i", 0.064, 0.2904, 0.8728], ["Ge", "2i", 0.1432, 0.8919, 0.3693], ["Ge", "2i", 0.3527, 0.7721, 0.5761], ["Ge", "2i", 0.4402, 0.7947, 0.8014], ["O", "2i", 0.0534, 0.4753, 0.1817], ["O", "2i", 0.0439, 0.2541, 0.6334], ["O", "2i", 0.0781, 0.1284, 0.2992], ["O", "2i", 0.0977, 0.8812, 0.138], ["O", "2i", 0.1455, 0.2893, 0.9917], ["O", "2i", 0.1877, 0.9234, 0.4944], ["O", "2i", 0.2182, 0.7833, 0.8763], ["O", "2i", 0.2498, 0.5583, 0.6293], ["O", "2i", 0.2898, 0.23, 0.7979], ["O", "2i", 0.3661, 0.7669, 0.3153], ["O", "2i", 0.3899, 0.0903, 0.1443], ["O", "2i", 0.3807, 0.9309, 0.67], ["O", "2i", 0.4177, 0.2679, 0.4918], ["O", "2i", 0.4351, 0.4212, 0.2391]], "relaxed_in": "r²SCAN", "starting_structure": "a calculated one from the Materials Project"}, "ground_state": {"method": "r²SCAN", "program": "dft", "energy_above_hull_meV_per_atom": 88, "magnetic_order": "none"}, "notes_on_the_results": {"notes": ["By Löwdin's projections, Sn2's valence shell holds 1.79 s and 1.19 p electrons, of which the p orbital along the axis of Vzz holds 0.48 electrons, and the two across it 0.36 each on average; Sn3's valence shell holds 0.81 s and 1.41 p electrons, of which the p orbital along the axis of Vzz holds 0.48 electrons, and the two across it 0.47 each on average; Sn4's valence shell holds 1.77 s and 1.21 p electrons, of which the p orbital along the axis of Vzz holds 0.48 electrons, and the two across it 0.36 each on average. These counts move charge from anions to cations, so they compare only between sites with like neighbours, and to about 0.03 electron. In our tests an imbalance of under 0.2 electron followed the gradient poorly. In a few test crystals an s electron was worth about +3.6 mm/s of shift, and a p electron −0.4."]}, "run_times": {"this_property": ["r²SCAN single point with electric field gradients (44 atoms, 72 k-points): 38 s on 16 vCPUs (AMD EPYC).", "r²SCAN single point (44 atoms, 72 k-points): 52 s on 16 vCPUs (AMD EPYC).", "Together these used 24 vCPU-minutes."]}}